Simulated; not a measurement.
{"formula": "KAg2PS4", "space_group": "I-42m", "property": "relaxed structure and ground state", "method": {"name": "optB86b-vdW", "program": "VASP 6.6.1", "in_general": "The crystal is relaxed with density functional theory in VASP, a plane-wave PAW code, using optB86b-vdW, a nonlocal van der Waals functional, with spin. DFT starts from a learned potential's guess (PET-MAD or PET-OMat) where that lies near the starting structure, and from the starting structure too where the guess goes far. A few collinear magnetic orders are tried wherever a moment survives, and the relaxation keeps the starting symmetry unless such an order lowers it. All this is at 0 K, for perfectly ordered crystals, without zero-point energy, spin–orbit coupling or a Hubbard U. VASP gives the energies, forces and stresses, and our own optimiser moves the atoms and the cell, with the stress corrected for the finite cutoff."}, "structure": {"cell": {"a": 6.632, "c": 8.089}, "sites": [["K", "2a", 0, 0, 0], ["Ag", "4d", 0, 0.5, 0.25], ["P", "2b", 0, 0, 0.5], ["S", "8i", 0.1836, 0.1836, 0.358]], "relaxed_in": "optB86b-vdW", "starting_structure": "a measured one from the Crystallography Open Database", "before_relaxation": {"space_group": "I-42m", "cell": {"a": 6.647, "c": 8.169}, "sites": [["K", "2a", 0, 0, 0], ["Ag", "4d", 0, 0.5, 0.25], ["P", "2b", 0, 0, 0.5], ["S", "8i", 0.1813, 0.1813, 0.3602]]}}, "values": {"volume_Å3_per_atom": 22.24, "density_g_per_cm3": 3.86, "formation_energy_eV_per_atom": -0.509, "band_gap_eV": 1.0, "least_direct_gap_eV": 1.6, "magnetic_order": "none"}, "measured": ["Measured at an unlisted temperature: a = 6.647 Å and c = 8.169 Å (Wu and Bensch, Journal of Solid State Chemistry, 2008; COD 1509658). The relaxed volume is 1.4% smaller. In the measured cell, the relaxed fractional coordinates put every atom within 0.03 Å of its measured place."], "notes_on_the_results": {"notes": ["Relaxed KAg₂PS₄: space group I-42m, 8 atoms in the primitive cell, 22.24 Å³ per atom, 3.86 g/cm³", "Neighbours: K has 8 S (4 at 3.18 and 4 at 3.37 Å) [KS₈ triangular dodecahedron]. Ag has 4 S at 2.58 Å [AgS₄, with angles of 97 and 140°]. P has 4 S at 2.07 Å. S has 1 P at 2.07 Å, 2 Ag at 2.58 Å and 2 K at 3.18 and 3.37 Å. The shortest K–Ag distance is 3.88 Å.", "Formation energy: −0.509 eV per atom, from bcc K (space group Im-3m), fcc Ag (space group Fm-3m), black P (space group Cmce; measured enthalpies start from red P or else from white P, which lies higher) and orthorhombic S₈ (space group Fddd).", "Magnetism: no moments survive from a start with parallel spins.", "Band gap (optB86b-vdW): 1.00 eV, indirect, from the zone-boundary point k = (0, 0, 1) to Γ. The least direct gap is 1.60 eV, at the zone-boundary point k = (0, 0, 1). Here k is in the reciprocal axes of the conventional cell."]}, "run_times": {"this_calculation": ["VASP, optB86b-vdW single point, 2 runs (8 atoms): 33 s (3×3×3 k-mesh, spin-polarised, light settings) and 50 s (5×5×5 k-mesh) on 16 vCPUs (AMD EPYC).", "The learned potential PET-OMat, finite-difference Hessian to precondition DFT's relaxation (8 atoms): 9 s on 4 vCPUs (AMD EPYC).", "VASP, optB86b-vdW relaxation (8 atoms, 3×3×3 k-mesh, 3 steps): 81 s on 16 vCPUs (Intel Xeon).", "VASP, optB86b-vdW single point with band energies (8 atoms, 75 k-points, bands at 73 k-points): 80 s on 16 vCPUs (Intel Xeon).", "Together these used 66 vCPU-minutes."]}}